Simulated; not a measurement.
{"formula": "TlCaBiI6", "space_group": "P312", "property": "band gap", "method": {"name": "HSE06, without phonons or spin–orbit coupling, but for the values that name the coupling", "program": "dft", "known_error": "In our tests on ten halides of Tl or Pb, HSE06 without spin–orbit coupling missed the measured gap by 0.3 eV on average, either way."}, "notes": ["HSE06's band edges were sought on its k-mesh, at points where the ground state's bands lie at or near their edges, and where its own levels pointed to a narrower gap. So a place that symmetry doesn't fix is usually taken from those bands, and is only rough.", "The change that spin–orbit coupling makes to the gap is from HSE06 made self-consistent with it.", "In our tests on five halides of Tl or Pb, HSE06's gap with the coupling was 0.4 to 1.0 eV narrower than the measured one.", "Coordinates of k are in the reciprocal axes of the conventional cell."], "values": {"band_gap_eV": 2.91, "gap_type": "indirect", "valence_top_at": "Γ", "conduction_bottom_at": "near k = (0.09, 0.09, 0.4)", "least_direct_gap_eV": 3.14, "least_direct_gap_at": "near k = (0.08, 0.08, 0.36)", "band_gap_with_spin_orbit_eV": 1.83, "least_direct_gap_with_spin_orbit_eV": 2.08}, "structure": {"cell": {"a": 7.893, "c": 7.39}, "sites": [["Tl", "1a", 0, 0, 0], ["Ca", "1d", "1/3", "2/3", 0.5], ["Bi", "1f", "2/3", "1/3", 0.5], ["I", "6l", 0.3639, 0.0031, 0.7439]], "relaxed_in": "r²SCAN+rVV10", "starting_structure": "a calculated one from the Alexandria database"}, "ground_state": {"method": "r²SCAN+rVV10", "program": "dft", "energy_above_hull_meV_per_atom": 32, "band_gap_eV": 2.57, "band_gap_with_spin_orbit_eV": 1.56, "magnetic_order": "none"}, "run_times": {"this_property": ["HSE06 single point with band energies, 2 runs (9 atoms): 30 s (12 k-points, bands at 4 k-points) and 34 s (3×3×3 k-mesh, bands at 6 k-points) on 16 vCPUs (Intel Xeon).", "HSE06+SOC single point with band energies (9 atoms, 12 k-points, bands at 4 k-points): 3.7 min on 32 vCPUs (Intel Xeon).", "Together these used 2.2 vCPU-hours."]}}